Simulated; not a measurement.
{"formula": "SrMg11Zn", "space_group": "C2/m", "property": "orbital make-up of the electronic states", "method": {"name": "r²SCAN, with Löwdin's projections of the states", "program": "our DFT code", "known_error": "In our tests on 61 crystals, our DFT code and VASP agreed within 0.05 eV on a centre and 1 point on a share nine times in ten, but another choice of orbitals often changes a share by 10 to 60% of itself, and typically moves a centre by 0.1 eV, or by 0.3 for an early metal's d and 0.7 for a metal's p."}, "notes": ["Our DFT code projects the states on free atoms' orbitals, made orthogonal by Löwdin's method, and our own script averages over energy, so counts and shares are approximate.", "A shell's centre is the mean energy of the middle 80% of its filled states, over all its element's atoms, and its marks are the means around their 10% and 90% points. Its count includes its share of the bonds, so a formally empty shell has one too.", "In our tests against measurement (in arXiv:1505.05245 and arXiv:2007.11150), r²SCAN put the d states of Zn and Cd 1.6 to 3.2 eV too high.", "Energies are from the Fermi level, and states are counted down to −17 eV. A shell may have gaps between its marks, so its centre is a mean and needn't be a level. Weight in a distant band can pull a mark far out, and the centre too.", "Densities of states are of both spins, and are converged to about 5%, except beside narrow peaks and in dips. Those at the Fermi level are averaged over about 0.1 eV, so beside a steep edge they take in its tail.", "The empty d shell of Sr is projected on for the shares, and not for the counts.", "The d shell of Sr is wide enough to take in part of the neighbours' states, so its weight at the Fermi level can be too high."], "caution": "Some of these results are doubtful; see the notes after them.", "structure": {"cell": {"a": 5.805, "b": 14.594, "c": 7.795, "beta": 110.38}, "sites": [["Sr", "2a", 0, 0, 0], ["Mg", "2c", 0, 0, 0.5], ["Mg", "4e", 0.25, 0.25, 0], ["Mg", "8j", 0.102, 0.3934, 0.2248], ["Mg", "8j", 0.1762, 0.175, 0.358], ["Zn", "2d", 0, 0.5, 0.5]], "relaxed_in": "r²SCAN", "starting_structure": "a calculated one from the Alexandria database"}, "values": {"filled_shells": {"Zn 3d": {"electrons_per_atom": 10.0, "centre_eV": -7.42, "lower_mark_eV": -7.5, "upper_mark_eV": -7.4}}, "states_at_the_fermi_level_per_eV_per_atom": 0.36, "mean_states_per_eV_per_atom_in_ranges_from_the_fermi_level": {"−1.5 to 0 eV": 0.44, "−0.3 to 0 eV": 0.44, "0 to 0.3 eV": 0.41, "0 to 1.5 eV": 0.38}, "shares_at_the_fermi_level_percent": {"Sr 4d": 21, "the rest": 79}, "states_at_the_fermi_level_per_eV_per_atom_of_its_element": {"Sr 4d": 1.0, "Zn 3d": 0.004}}, "ground_state": {"method": "r²SCAN", "program": "our DFT code", "energy_above_hull_meV_per_atom": 12, "magnetic_order": "none"}, "notes_on_the_results": {"notes": ["Within 1.5 eV of the Fermi level the density of states, per eV and atom and averaged over about 0.1 eV, is highest (0.53) at the upper end of that range. Within 1.5 eV of the Fermi level it is lowest (0.33) at +0.50 eV.", "The rest of the states lies in shells that aren't named, such as most elements' outer s, or in no orbital, as between the atoms. At the Fermi level it is so large that the named shells are a poor description. Most metals' empty p shells aren't projected on, so their neighbours' counts and shares take in part of that weight."]}, "run_times": {"this_property": ["Our DFT code, r²SCAN single point with density of states, 2 runs (13 atoms, 245 k-points, 1,521-point k-mesh for the density of states): 47 to 57 s each on 16 vCPUs (AMD EPYC).", "Of these, the runs added for the analysis of the shells (methods run: r²SCAN) used 15 vCPU-minutes.", "Of these, the runs added for the analysis of the Fermi level (methods run: r²SCAN) used 13 vCPU-minutes.", "A calculation may also rest on runs that weren't added for it."]}}